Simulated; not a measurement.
{"material": "amorphous Zr₁O₁.₇₁N₀.₁₉ on GaAs", "family": "amorphous insulators on silicon, germanium and other cubic channels", "design": {"channel": "GaAs", "host": "Zr", "guest": null, "share": 0.5, "nitrogen": 0.1}, "what": "one periodic stack of amorphous Zr₁O₁.₇₁N₀.₁₉ and GaAs(001), with two interfaces", "formula": "Ga48Zr44As40N10O85", "method": "A stack is periodic, with two abrupt interfaces on GaAs(001), and has no native oxide, interlayer, hydrogen or fixed charge. Both of the channel's faces end in Ga. The insulator has just enough extra anions to take the electrons of the faces' cut bonds. The insulator was melted and quenched between the faces by the learned potential PET-MAD, with every mass set to 25 u, under restraints that keep the channel whole, its back bonds free of anions, the anions apart and the film unpolarised. Then r²SCAN relaxed it for up to about eight steps at one k-point, with the channel's inner planes held, and lined up the two sides by the potentials at their atoms. The insulator's edges are medians over 6 cells of the glass alone, which PET-MAD quenched and r²SCAN relaxed. They are from PBE0 with 1/ε∞ of exact exchange, in one snapshot of PET-MAD's zero-point and 300 K vibrations. The channel's edges are HSE06's at r²SCAN's lattice, with the valence edge raised as spin–orbit coupling raises r²SCAN's. The code is our DFT code, but for the channel's lattice and spin–orbit shift and the glass's ε∞, which are VASP's.", "check_against_measurements": {"summary": "This method failed its check, against internal photoemission from one group on 12 channels and photoemission from seven groups on silicon. Between channels, a change in the insulator's conduction edge over the channel's valence edge was 0.68 eV off (root mean square), where 0.5 was allowed and predicting no change gives 0.70. A change of insulator was 0.69 eV off for electrons, against 0.64, and 0.87 for holes, against 0.92. Without silica, both were about twice as far off as predicting no change. Against internal photoemission, the conduction edges of insulators other than silica lay 0.5 eV too low on silicon, on average, and 0.5 eV too high on germanium. Barriers for holes were 0.7 eV too high on average, and Al₂O₃'s and HfO₂'s on silicon 0.9 to 2.3 eV too high. Nine of the alloy channels weren't compared, SiGe among them. The channel's gap, which the barrier for electrons subtracts, is unchecked, as are the density, the permittivity and the bonds.", "properties": {}}, "caveats": ["The potential feels no long-range field, and it sets where the ions near the interface end up, and so the interface's dipole. Melting eight pairs again in r²SCAN moved their mean barriers by up to 0.7 eV, and the standard errors leave that out.", "A stack has a gap if r²SCAN gives it over 0.3 eV at its one k-point. The others are averaged in, and the mean is unsound if they are the majority.", "By our own rule, a cell is partly crystallised if its cations' strongest Bragg peak is over half a perfect crystal's. Glassy ones have 0.15 to 0.4 of it, and some lie between.", "The hybrid's gaps of these glasses can miss those of real films by about 2 eV either way. Silica's is 9.9 eV against a measured 8.9 (Afanas'ev and Stesmans, 2000)."], "this_stack": {"electron_barrier_ev": 1.002, "hole_barrier_ev": 2.506, "r2scan_gap_at_one_k_point_ev": 1.506}, "mean_of_all_stacks": {"electron_barrier_ev": 1.154, "hole_barrier_ev": 2.352, "percent_with_a_gap": 100.0}, "partly_crystallised": false, "strongest_bragg_peak_of_the_cations": 0.256, "mean_atom_of_the_channel_faces": {"bonds_to_insulator_anions": 2.062, "bonds_to_insulator_cations": 0.062, "bonds_along_the_face": 0.0, "share_with_under_four_bonds": 0.062}, "largest_force_left_ev_angstrom": 0.026, "quench_ps": 13.8, "structure_from_learned_potential": {"lattice_angstrom": [[11.336, 0.0, 0.0], [0.0, 11.336, 0.0], [0.0, 0.0, 30.417]], "sites_fractional": [["Ga", 0.0247, 0.0111, 0.4526], ["Ga", 0.226, 0.2407, 0.4711], ["Ga", 0.9845, 0.4863, 0.4723], ["Ga", 0.2807, 0.7354, 0.4817], ["Ga", 0.4663, 0.9913, 0.4693], ["Ga", 0.7761, 0.2631, 0.4699], ["Ga", 0.5432, 0.4728, 0.4788], ["Ga", 0.7018, 0.7065, 0.468], ["As", 0.1216, 0.3804, 0.4231], ["As", 0.3696, 0.1344, 0.4225], ["As", 0.1411, 0.8608, 0.4184], ["As", 0.3845, 0.6057, 0.4289], ["As", 0.6376, 0.3664, 0.4203], ["As", 0.872, 0.1253, 0.419], ["As", 0.6156, 0.8748, 0.4259], ["As", 0.8704, 0.6239, 0.4231], ["Ga", 0.0011, 0.2516, 0.3734], ["Ga", 0.2482, 0.0004, 0.3729], ["Ga", 0.0002, 0.7516, 0.3737], ["Ga", 0.2522, 0.5036, 0.3763], ["Ga", 0.5008, 0.2509, 0.3741], ["Ga", 0.745, 0.9958, 0.3746], ["Ga", 0.4934, 0.7451, 0.3771], ["Ga", 0.7523, 0.5011, 0.3731], ["As", 0.125, 0.125, 0.3261], ["As", 0.375, 0.375, 0.3261], ["As", 0.125, 0.625, 0.3261], ["As", 0.375, 0.875, 0.3261], ["As", 0.625, 0.125, 0.3261], ["As", 0.875, 0.375, 0.3261], ["As", 0.625, 0.625, 0.3261], ["As", 0.875, 0.875, 0.3261], ["Ga", 0.0, 0.0, 0.2795], ["Ga", 0.25, 0.25, 0.2795], ["Ga", 0.0, 0.5, 0.2795], ["Ga", 0.25, 0.75, 0.2795], ["Ga", 0.5, 0.0, 0.2795], ["Ga", 0.75, 0.25, 0.2795], ["Ga", 0.5, 0.5, 0.2795], ["Ga", 0.75, 0.75, 0.2795], ["As", 0.125, 0.375, 0.2329], ["As", 0.375, 0.125, 0.2329], ["As", 0.125, 0.875, 0.2329], ["As", 0.375, 0.625, 0.2329], ["As", 0.625, 0.375, 0.2329], ["As", 0.875, 0.125, 0.2329], ["As", 0.625, 0.875, 0.2329], ["As", 0.875, 0.625, 0.2329], ["Ga", 0.0, 0.25, 0.1863], ["Ga", 0.25, 0.0, 0.1863], ["Ga", 0.0, 0.75, 0.1863], ["Ga", 0.25, 0.5, 0.1863], ["Ga", 0.5, 0.25, 0.1863], ["Ga", 0.75, 0.0, 0.1863], ["Ga", 0.5, 0.75, 0.1863], ["Ga", 0.75, 0.5, 0.1863], ["As", 0.125, 0.125, 0.1398], ["As", 0.375, 0.375, 0.1398], ["As", 0.125, 0.625, 0.1398], ["As", 0.375, 0.875, 0.1398], ["As", 0.625, 0.125, 0.1398], ["As", 0.875, 0.375, 0.1398], ["As", 0.625, 0.625, 0.1398], ["As", 0.875, 0.875, 0.1398], ["Ga", 0.9991, 0.0037, 0.093], ["Ga", 0.2505, 0.2553, 0.087], ["Ga", 0.9997, 0.5037, 0.0905], ["Ga", 0.2468, 0.7579, 0.0943], ["Ga", 0.4943, 0.0101, 0.0888], ["Ga", 0.7512, 0.2506, 0.0939], ["Ga", 0.4961, 0.5046, 0.0952], ["Ga", 0.7488, 0.7611, 0.0909], ["As", 0.1298, 0.3967, 0.0377], ["As", 0.3803, 0.1407, 0.0355], ["As", 0.1317, 0.8882, 0.049], ["As", 0.3837, 0.6395, 0.0482], ["As", 0.6246, 0.3849, 0.0513], ["As", 0.8828, 0.139, 0.0444], ["As", 0.6336, 0.8976, 0.0398], ["As", 0.8811, 0.645, 0.0442], ["Ga", 0.9915, 0.2775, 0.992], ["Ga", 0.2751, 0.9772, 0.9937], ["Ga", 0.0067, 0.7735, 0.996], ["Ga", 0.2316, 0.5755, 0.9986], ["Ga", 0.5183, 0.2899, 0.9918], ["Ga", 0.7148, 0.0825, 0.9977], ["Ga", 0.498, 0.7676, 0.9995], ["Ga", 0.7637, 0.4984, 0.0084], ["O", 0.2972, 0.0681, 0.8215], ["N", 0.5331, 0.7677, 0.5772], ["O", 0.6095, 0.8393, 0.862], ["O", 0.2263, 0.2395, 0.5355], ["Zr", 0.5688, 0.5316, 0.9104], ["O", 0.8714, 0.3756, 0.4958], ["Zr", 0.5487, 0.2048, 0.5493], ["O", 0.0498, 0.8877, 0.8793], ["O", 0.6802, 0.7885, 0.759], ["O", 0.0059, 0.6828, 0.9379], ["O", 0.4635, 0.949, 0.766], ["O", 0.5849, 0.4283, 0.7867], ["Zr", 0.0053, 0.2903, 0.863], ["Zr", 0.4464, 0.5847, 0.5651], ["O", 0.5779, 0.9105, 0.6731], ["Zr", 0.9801, 0.7962, 0.5215], ["O", 0.0525, 0.4345, 0.6131], ["Zr", 0.0281, 0.7955, 0.8223], ["O", 0.956, 0.9108, 0.9681], ["N", 0.0411, 0.5141, 0.529], ["O", 0.4487, 0.0423, 0.8886], ["N", 0.646, 0.1935, 0.9578], ["O", 0.262, 0.4979, 0.8065], ["O", 0.272, 0.3163, 0.7524], ["Zr", 0.7973, 0.0828, 0.8302], ["O", 0.3428, 0.1186, 0.683], ["O", 0.8269, 0.8527, 0.6951], ["Zr", 0.1351, 0.1105, 0.7974], ["N", 0.9588, 0.2229, 0.9334], ["O", 0.6192, 0.3765, 0.685], ["Zr", 0.8263, 0.6748, 0.7191], ["Zr", 0.2742, 0.3096, 0.5952], ["O", 0.9604, 0.7563, 0.7575], ["O", 0.3605, 0.88, 0.4919], ["O", 0.4035, 0.2857, 0.853], ["Zr", 0.4883, 0.0765, 0.8107], ["N", 0.1366, 0.6755, 0.8607], ["O", 0.6143, 0.121, 0.7006], ["O", 0.2342, 0.8985, 0.7042], ["O", 0.8634, 0.0355, 0.7352], ["O", 0.8323, 0.5469, 0.5873], ["O", 0.4233, 0.221, 0.6035], ["O", 0.6636, 0.0463, 0.7829], ["O", 0.7835, 0.295, 0.7621], ["O", 0.8679, 0.4519, 0.8879], ["Zr", 0.3171, 0.5606, 0.6816], ["Zr", 0.905, 0.8344, 0.6302], ["O", 0.4785, 0.2207, 0.7715], ["O", 0.6303, 0.1252, 0.6039], ["Zr", 0.625, 0.2758, 0.7361], ["N", 0.469, 0.3781, 0.9405], ["O", 0.6754, 0.588, 0.8576], ["O", 0.1735, 0.1802, 0.6301], ["O", 0.2672, 0.5435, 0.9422], ["Zr", 0.7356, 0.7549, 0.8251], ["O", 0.0733, 0.9462, 0.7857], ["Zr", 0.3095, 0.6588, 0.834], ["O", 0.2752, 0.2359, 0.9256], ["O", 0.0989, 0.1229, 0.7282], ["O", 0.6985, 0.4941, 0.9528], ["O", 0.7395, 0.7566, 0.6217], ["Zr", 0.2176, 0.2467, 0.6965], ["Zr", 0.9291, 0.3972, 0.5641], ["O", 0.6942, 0.2014, 0.516], ["O", 0.7709, 0.334, 0.6027], ["Zr", 0.8236, 0.1536, 0.6084], ["Zr", 0.3935, 0.8692, 0.56], ["Zr", 0.1554, 0.605, 0.5684], ["Zr", 0.5579, 0.742, 0.646], ["Zr", 0.1163, 0.4331, 0.7747], ["O", 0.179, 0.6151, 0.6391], ["O", 0.1777, 0.7301, 0.983], ["O", 0.9647, 0.6901, 0.6727], ["Zr", 0.2169, 0.9988, 0.6463], ["O", 0.8676, 0.1957, 0.67], ["N", 0.9609, 0.2093, 0.5692], ["O", 0.8057, 0.7572, 0.5158], ["O", 0.3879, 0.951, 0.6225], ["O", 0.857, 0.5053, 0.6876], ["Zr", 0.2655, 0.0917, 0.8927], ["O", 0.4134, 0.8894, 0.9709], ["O", 0.1365, 0.2884, 0.8142], ["O", 0.1236, 0.7216, 0.5012], ["N", 0.6082, 0.6063, 0.5075], ["O", 0.4236, 0.4932, 0.7338], ["O", 0.6237, 0.1471, 0.8502], ["Zr", 0.4037, 0.3812, 0.7949], ["Zr", 0.4838, 0.86, 0.9065], ["Zr", 0.349, 0.8293, 0.7463], ["O", 0.095, 0.1203, 0.8678], ["O", 0.8357, 0.035, 0.8906], ["O", 0.0403, 0.939, 0.6606], ["Zr", 0.5602, 0.6013, 0.7514], ["O", 0.5375, 0.7056, 0.9416], ["O", 0.654, 0.6321, 0.6913], ["Zr", 0.3033, 0.4067, 0.9058], ["O", 0.4951, 0.3804, 0.5279], ["O", 0.478, 0.0495, 0.5279], ["O", 0.1183, 0.1214, 0.4805], ["O", 0.2293, 0.7686, 0.789], ["Zr", 0.9877, 0.0264, 0.9217], ["O", 0.0108, 0.7511, 0.5827], ["O", 0.8576, 0.9798, 0.6003], ["O", 0.961, 0.4411, 0.8097], ["O", 0.9908, 0.9679, 0.5136], ["O", 0.1869, 0.9747, 0.5805], ["O", 0.0501, 0.3487, 0.7162], ["N", 0.3131, 0.7026, 0.5473], ["Zr", 0.9974, 0.9175, 0.7254], ["O", 0.6071, 0.5511, 0.6034], ["Zr", 0.7131, 0.6628, 0.564], ["O", 0.4317, 0.7124, 0.7055], ["Zr", 0.5021, 0.079, 0.6496], ["O", 0.3374, 0.7887, 0.8839], ["Zr", 0.9227, 0.2126, 0.7306], ["O", 0.8977, 0.6791, 0.8456], ["O", 0.4149, 0.527, 0.8686], ["O", 0.6441, 0.3708, 0.8809], ["Zr", 0.7911, 0.3237, 0.9279], ["Zr", 0.1656, 0.7877, 0.9179], ["O", 0.7514, 0.5858, 0.7762], ["N", 0.1998, 0.976, 0.9374], ["O", 0.4558, 0.6912, 0.7928], ["O", 0.8435, 0.8952, 0.8202], ["Zr", 0.0398, 0.5256, 0.6697], ["Zr", 0.0919, 0.1043, 0.5481], ["O", 0.1611, 0.5482, 0.7215], ["Zr", 0.6888, 0.9533, 0.727], ["O", 0.2801, 0.3871, 0.6605], ["Zr", 0.7643, 0.4455, 0.8271], ["O", 0.8642, 0.3822, 0.9865], ["O", 0.4173, 0.6187, 0.6316], ["O", 0.2933, 0.4775, 0.5729], ["O", 0.9519, 0.1576, 0.8011], ["Zr", 0.7247, 0.4647, 0.6427], ["O", 0.8251, 0.2629, 0.8565], ["Zr", 0.0018, 0.575, 0.8883], ["Zr", 0.5337, 0.2303, 0.899], ["O", 0.1104, 0.422, 0.8897]]}, "structure_after_r2scan": {"lattice_angstrom": [[11.336, 0.0, 0.0], [0.0, 11.336, 0.0], [0.0, 0.0, 30.417]], "sites_fractional": [["Ga", 0.0198, 0.0006, 0.4516], ["Ga", 0.2203, 0.2281, 0.4706], ["Ga", 0.9839, 0.4751, 0.4725], ["Ga", 0.276, 0.724, 0.4797], ["Ga", 0.4662, 0.98, 0.4675], ["Ga", 0.7736, 0.2548, 0.4679], ["Ga", 0.5397, 0.4658, 0.4763], ["Ga", 0.7048, 0.6976, 0.4669], ["As", 0.1211, 0.3727, 0.4227], ["As", 0.3687, 0.1273, 0.4224], ["As", 0.1407, 0.8546, 0.4178], ["As", 0.3833, 0.5982, 0.4274], ["As", 0.6368, 0.3607, 0.4186], ["As", 0.871, 0.1183, 0.4179], ["As", 0.6175, 0.8675, 0.4254], ["As", 0.8717, 0.6165, 0.4228], ["Ga", 0.999, 0.2481, 0.3732], ["Ga", 0.2462, 0.9972, 0.3728], ["Ga", 0.998, 0.7478, 0.3736], ["Ga", 0.2499, 0.499, 0.3756], ["Ga", 0.4979, 0.2471, 0.3737], ["Ga", 0.7422, 0.9919, 0.3739], ["Ga", 0.4922, 0.7413, 0.3768], ["Ga", 0.7504, 0.4984, 0.3727], ["As", 0.125, 0.125, 0.3261], ["As", 0.375, 0.375, 0.3261], ["As", 0.125, 0.625, 0.3261], ["As", 0.375, 0.875, 0.3261], ["As", 0.625, 0.125, 0.3261], ["As", 0.875, 0.375, 0.3261], ["As", 0.625, 0.625, 0.3261], ["As", 0.875, 0.875, 0.3261], ["Ga", 0.0, 0.0, 0.2795], ["Ga", 0.25, 0.25, 0.2795], ["Ga", 0.0, 0.5, 0.2795], ["Ga", 0.25, 0.75, 0.2795], ["Ga", 0.5, 0.0, 0.2795], ["Ga", 0.75, 0.25, 0.2795], ["Ga", 0.5, 0.5, 0.2795], ["Ga", 0.75, 0.75, 0.2795], ["As", 0.125, 0.375, 0.2329], ["As", 0.375, 0.125, 0.2329], ["As", 0.125, 0.875, 0.2329], ["As", 0.375, 0.625, 0.2329], ["As", 0.625, 0.375, 0.2329], ["As", 0.875, 0.125, 0.2329], ["As", 0.625, 0.875, 0.2329], ["As", 0.875, 0.625, 0.2329], ["Ga", 0.0, 0.25, 0.1863], ["Ga", 0.25, 0.0, 0.1863], ["Ga", 0.0, 0.75, 0.1863], ["Ga", 0.25, 0.5, 0.1863], ["Ga", 0.5, 0.25, 0.1863], ["Ga", 0.75, 0.0, 0.1863], ["Ga", 0.5, 0.75, 0.1863], ["Ga", 0.75, 0.5, 0.1863], ["As", 0.125, 0.125, 0.1398], ["As", 0.375, 0.375, 0.1398], ["As", 0.125, 0.625, 0.1398], ["As", 0.375, 0.875, 0.1398], ["As", 0.625, 0.125, 0.1398], ["As", 0.875, 0.375, 0.1398], ["As", 0.625, 0.625, 0.1398], ["As", 0.875, 0.875, 0.1398], ["Ga", 0.0016, 0.0, 0.0927], ["Ga", 0.2515, 0.2508, 0.0877], ["Ga", 0.9997, 0.4995, 0.0913], ["Ga", 0.249, 0.7546, 0.0943], ["Ga", 0.4952, 0.0067, 0.0887], ["Ga", 0.7521, 0.2483, 0.0935], ["Ga", 0.4989, 0.5008, 0.0949], ["Ga", 0.7507, 0.757, 0.0909], ["As", 0.1251, 0.3846, 0.0399], ["As", 0.3785, 0.1318, 0.0351], ["As", 0.131, 0.88, 0.0481], ["As", 0.381, 0.6306, 0.0483], ["As", 0.6242, 0.3782, 0.05], ["As", 0.879, 0.1293, 0.0438], ["As", 0.6314, 0.8878, 0.0397], ["As", 0.8799, 0.6352, 0.0439], ["Ga", 0.9882, 0.262, 0.9915], ["Ga", 0.2751, 0.9627, 0.9929], ["Ga", 0.0089, 0.7576, 0.9963], ["Ga", 0.2257, 0.5577, 0.0015], ["Ga", 0.5182, 0.2772, 0.9915], ["Ga", 0.7107, 0.069, 0.9975], ["Ga", 0.4959, 0.7552, 0.9995], ["Ga", 0.7672, 0.4854, 0.0066], ["O", 0.2944, 0.0438, 0.8193], ["N", 0.5362, 0.7439, 0.5761], ["O", 0.6047, 0.8125, 0.8604], ["O", 0.2187, 0.2231, 0.5352], ["Zr", 0.5678, 0.5131, 0.91], ["O", 0.87, 0.3644, 0.4948], ["Zr", 0.5455, 0.1897, 0.5485], ["O", 0.048, 0.8671, 0.8779], ["O", 0.6716, 0.7598, 0.7583], ["O", 0.0033, 0.6623, 0.9372], ["O", 0.4698, 0.9222, 0.7638], ["O", 0.5812, 0.4017, 0.7835], ["Zr", 0.0001, 0.2682, 0.8605], ["Zr", 0.445, 0.5562, 0.5635], ["O", 0.567, 0.8841, 0.6718], ["Zr", 0.9792, 0.7858, 0.5222], ["O", 0.0442, 0.4018, 0.614], ["Zr", 0.0243, 0.771, 0.8217], ["O", 0.955, 0.892, 0.9674], ["N", 0.0414, 0.4947, 0.5298], ["O", 0.4452, 0.0156, 0.8859], ["N", 0.6418, 0.1794, 0.9577], ["O", 0.2622, 0.4726, 0.8063], ["O", 0.2669, 0.2911, 0.7493], ["Zr", 0.7902, 0.0607, 0.8304], ["O", 0.3366, 0.096, 0.6799], ["O", 0.8172, 0.8277, 0.6956], ["Zr", 0.1295, 0.0843, 0.7965], ["N", 0.9552, 0.202, 0.9329], ["O", 0.6179, 0.348, 0.6833], ["Zr", 0.822, 0.6475, 0.7186], ["Zr", 0.2666, 0.2917, 0.5944], ["O", 0.9515, 0.7297, 0.7578], ["O", 0.3661, 0.8629, 0.4895], ["O", 0.4073, 0.2781, 0.8501], ["Zr", 0.4868, 0.0513, 0.8097], ["N", 0.1336, 0.6518, 0.8603], ["O", 0.6075, 0.0934, 0.698], ["O", 0.2526, 0.8691, 0.6978], ["O", 0.8509, 0.0158, 0.7341], ["O", 0.8284, 0.5246, 0.5871], ["O", 0.4186, 0.2077, 0.6015], ["O", 0.6592, 0.0301, 0.7812], ["O", 0.7787, 0.2719, 0.7625], ["O", 0.8662, 0.428, 0.8849], ["Zr", 0.3125, 0.5375, 0.6801], ["Zr", 0.9013, 0.8094, 0.6308], ["O", 0.4752, 0.193, 0.7692], ["O", 0.624, 0.1042, 0.6017], ["Zr", 0.623, 0.2467, 0.7342], ["N", 0.4696, 0.3655, 0.94], ["O", 0.6715, 0.5622, 0.8551], ["O", 0.1674, 0.1567, 0.6279], ["O", 0.2478, 0.5022, 0.9471], ["Zr", 0.7316, 0.7292, 0.8239], ["O", 0.0674, 0.9204, 0.7844], ["Zr", 0.3059, 0.6366, 0.8331], ["O", 0.3076, 0.2072, 0.9213], ["O", 0.0918, 0.099, 0.7276], ["O", 0.7005, 0.478, 0.9511], ["O", 0.7376, 0.7334, 0.6211], ["Zr", 0.2085, 0.2216, 0.6941], ["Zr", 0.9237, 0.3766, 0.5635], ["O", 0.6829, 0.194, 0.5118], ["O", 0.7618, 0.3111, 0.6006], ["Zr", 0.8161, 0.1326, 0.609], ["Zr", 0.4017, 0.8454, 0.5568], ["Zr", 0.1551, 0.5912, 0.5666], ["Zr", 0.5554, 0.7149, 0.6449], ["Zr", 0.1146, 0.4091, 0.7736], ["O", 0.1728, 0.5903, 0.6372], ["O", 0.177, 0.7108, 0.9818], ["O", 0.9591, 0.6653, 0.6722], ["Zr", 0.2102, 0.9725, 0.6439], ["O", 0.8583, 0.18, 0.6707], ["N", 0.9498, 0.1885, 0.5681], ["O", 0.8069, 0.7424, 0.5165], ["O", 0.3811, 0.9329, 0.6169], ["O", 0.8534, 0.4791, 0.687], ["Zr", 0.2646, 0.0644, 0.8906], ["O", 0.4118, 0.8753, 0.9702], ["O", 0.1316, 0.2621, 0.811], ["O", 0.1197, 0.7061, 0.501], ["N", 0.6135, 0.5935, 0.5045], ["O", 0.4202, 0.4661, 0.7308], ["O", 0.6167, 0.122, 0.8508], ["Zr", 0.3997, 0.3544, 0.7893], ["Zr", 0.4813, 0.8365, 0.9056], ["Zr", 0.3511, 0.8038, 0.7446], ["O", 0.0947, 0.1003, 0.8674], ["O", 0.8333, 0.012, 0.8901], ["O", 0.0374, 0.9105, 0.6639], ["Zr", 0.5574, 0.5747, 0.7496], ["O", 0.5357, 0.6876, 0.9426], ["O", 0.6519, 0.6033, 0.6893], ["Zr", 0.3014, 0.3893, 0.9051], ["O", 0.4898, 0.3812, 0.5276], ["O", 0.479, 0.0348, 0.5264], ["O", 0.1123, 0.1103, 0.4797], ["O", 0.2292, 0.7484, 0.7877], ["Zr", 0.9851, 0.0071, 0.921], ["O", 0.0079, 0.7325, 0.5826], ["O", 0.8569, 0.9595, 0.6027], ["O", 0.958, 0.4145, 0.8073], ["O", 0.9835, 0.9563, 0.5118], ["O", 0.1664, 0.9505, 0.5799], ["O", 0.0457, 0.3256, 0.7151], ["N", 0.3148, 0.6826, 0.5442], ["Zr", 0.9793, 0.8957, 0.7264], ["O", 0.6042, 0.5292, 0.6016], ["Zr", 0.7111, 0.643, 0.5622], ["O", 0.4323, 0.6831, 0.7046], ["Zr", 0.4944, 0.0549, 0.6473], ["O", 0.3319, 0.769, 0.8834], ["Zr", 0.9178, 0.1915, 0.7307], ["O", 0.8956, 0.6567, 0.846], ["O", 0.4046, 0.5208, 0.8746], ["O", 0.6402, 0.3488, 0.8805], ["Zr", 0.7869, 0.3052, 0.9268], ["Zr", 0.1611, 0.7682, 0.9171], ["O", 0.7484, 0.5585, 0.7747], ["N", 0.195, 0.9569, 0.9373], ["O", 0.4523, 0.6612, 0.7916], ["O", 0.8355, 0.8727, 0.8186], ["Zr", 0.0354, 0.4996, 0.6685], ["Zr", 0.0848, 0.0878, 0.5478], ["O", 0.1579, 0.5252, 0.7203], ["Zr", 0.6745, 0.9268, 0.727], ["O", 0.2722, 0.3644, 0.6598], ["Zr", 0.7582, 0.4183, 0.825], ["O", 0.8684, 0.3721, 0.9832], ["O", 0.4132, 0.5945, 0.6297], ["O", 0.2876, 0.4586, 0.5719], ["O", 0.9467, 0.1314, 0.8011], ["Zr", 0.7207, 0.4418, 0.6416], ["O", 0.8198, 0.2386, 0.856], ["Zr", 0.9992, 0.5517, 0.8885], ["Zr", 0.5214, 0.2115, 0.8988], ["O", 0.1086, 0.3956, 0.8868]]}, "definitions": "The barrier for holes is the channel's valence edge less the insulator's, and that for electrons is the insulator's conduction edge less the channel's. By our own rule, the glass's valence edge passes over one filled level for every 20 anions, which in oxides usually puts it 0.2 to 0.7 eV under the highest, and with nitrogen can put it further. Its conduction edge passes over up to as many empty levels that are spread over fewer than ten atoms.", "run_times": ["r²SCAN and HSE06 on the channel's crystal in our DFT code (8 atoms): 46 s on 16 vCPUs (Intel Xeon).", "melt, quench and vibrations of the glass with PET-MAD, 6 runs (99 atoms): 1,173 to 2,043 s each on 4 vCPUs (AMD EPYC, Intel Xeon).", "r²SCAN relaxation of the glass in our DFT code, 6 runs (99 atoms): 108 to 392 s each on 16 vCPUs (AMD EPYC).", "levels of the glass in our DFT code, once with HSE06 and twice with dielectric-dependent PBE0, 6 runs (99 atoms): 217 to 528 s each on 16 vCPUs (AMD EPYC, Intel Xeon).", "melt and quench of the insulator on the channel with PET-MAD, 10 runs (227 atoms): 546 to 1,511 s each on 16 vCPUs (AMD EPYC, Intel Xeon).", "r²SCAN relaxation of the stack in our DFT code, 10 runs (227 atoms): 198 to 579 s each on 16 vCPUs (AMD EPYC, Intel Xeon)."]}